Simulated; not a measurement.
{"material": "amorphous Ge₃₂S₃₈Te₁₈Se₁₂", "nominal_atomic_percent": {"Ge": 32.0, "S": 38.0, "Se": 12.0, "Te": 18.0}, "how_its_cells_were_made": "A learned potential (a NEP) cooled 6 melts of about 100 atoms (starting temperature 1200 K) at 0.7 K/ps, under 0.3 GPa, and another, PET-MAD, annealed them. VASP, in r²SCAN+rVV10 without spin, then relaxed each glass's atoms and volume at 0 K. The melts were cooled under a load, which was chosen to bring six trial glasses near their measured densities. So fast a quench leaves more disorder than a real glass has, and the composition may really crystallise or unmix.", "cell": "Number 4 of 6. One cell's values scatter about the glass's.", "atoms_in_the_cell": {"Ge": 32, "S": 38, "Se": 12, "Te": 18}, "structure": {"method": "A learned potential's quench, last relaxed in r²SCAN+rVV10 by our DFT code.", "cubic_cell_side_angstrom": 14.429, "positions_angstrom": {"Ge": [[5.45, 1.33, 1.85], [6.85, 11.04, 7.82], [10.9, 13.89, 11.54], [5.19, 12.36, 13.05], [14.23, 11.3, 7.79], [12.26, 8.13, 8.95], [14.37, 13.88, 10.17], [8.54, 4.99, 5.16], [11.33, 6.83, 5.81], [11.93, 4.55, 1.79], [1.92, 14.06, 4.51], [10.4, 2.4, 12.03], [4.36, 11.36, 5.11], [5.25, 9.95, 10.61], [1.18, 2.7, 8.44], [13.2, 7.48, 0.42], [11.7, 5.26, 12.8], [2.04, 8.67, 5.8], [11.4, 3.24, 4.47], [3.9, 2.48, 5.73], [2.56, 0.35, 12.49], [12.82, 13.96, 5.08], [3.14, 2.97, 11.21], [6.07, 4.69, 3.8], [1.91, 7.76, 13.73], [4.58, 6.03, 11.77], [14.34, 6.02, 6.95], [5.57, 6.66, 0.6], [7.94, 12.05, 10.97], [7.09, 13.12, 1.39], [5.66, 6.74, 7.04], [3.84, 8.75, 2.91]], "S": [[7.38, 9.89, 11.22], [4.94, 11.36, 8.91], [3.47, 0.85, 10.52], [5.14, 3.96, 11.13], [9.61, 7.11, 4.5], [6.51, 11.36, 0.1], [12.93, 7.09, 12.61], [3.85, 11.0, 2.96], [3.89, 10.74, 12.18], [1.84, 7.07, 7.34], [6.32, 13.49, 11.5], [6.25, 6.93, 12.9], [1.25, 12.74, 8.75], [9.69, 0.98, 10.42], [1.99, 7.82, 3.73], [3.75, 13.73, 14.08], [13.46, 6.77, 5.05], [4.11, 9.41, 6.24], [2.79, 5.73, 12.99], [3.24, 13.02, 6.02], [10.56, 8.34, 10.37], [11.56, 6.73, 1.73], [0.3, 0.32, 5.9], [13.91, 1.47, 9.34], [12.6, 3.81, 14.26], [3.97, 8.41, 0.7], [2.99, 1.65, 7.64], [9.7, 12.17, 12.32], [12.44, 12.74, 10.41], [11.65, 3.94, 11.0], [10.06, 3.7, 2.7], [4.21, 4.62, 5.25], [13.05, 6.03, 8.79], [11.39, 8.72, 6.99], [5.4, 13.61, 2.76], [1.74, 4.21, 9.97], [2.27, 2.45, 13.2], [0.7, 13.59, 12.26]], "Se": [[0.23, 3.71, 6.52], [0.48, 10.42, 5.69], [13.45, 3.61, 3.36], [10.92, 4.55, 6.52], [6.67, 11.78, 5.55], [7.3, 5.04, 7.41], [2.86, 1.67, 3.73], [9.44, 5.92, 13.05], [11.71, 0.82, 13.26], [7.32, 0.73, 0.27], [8.54, 12.46, 8.71], [0.76, 6.43, 1.01]], "Te": [[9.37, 12.95, 2.57], [4.84, 4.31, 1.37], [13.06, 13.96, 2.49], [4.29, 7.68, 9.73], [8.64, 3.55, 13.59], [12.3, 10.07, 3.28], [10.84, 1.07, 5.7], [7.62, 7.75, 1.68], [11.98, 12.2, 6.81], [7.84, 8.65, 7.26], [8.91, 6.94, 9.23], [6.11, 1.25, 6.23], [6.13, 8.12, 3.97], [9.59, 10.34, 3.52], [12.92, 10.05, 0.61], [14.19, 9.63, 9.74], [7.18, 2.14, 3.9], [1.03, 12.64, 2.53]]}}, "density": {"method": "The volume that VASP's r²SCAN+rVV10 gave after the learned potential's quench.", "known_error": "It was about 4% under the measured density in 32 chalcogenide glasses and films.", "g_per_cm3": 3.75}, "thermal_conductivity": {"method": "Calculated by the harmonic theory of Allen and Feldman, in r²SCAN+rVV10 without spin, by our plane-wave PAW DFT code. That relaxed the cell's atoms again at its volume, to 0.003 eV/Å, and found its force constants by perturbation theory, at 300 eV and Γ. They were interpolated to 4×4×4 wavevectors, with the long-ranged forces of the Born charges. A mode's diffusivity sums its couplings to the others by the heat flux, and we gave that sum's delta function a Gaussian's standard deviation of 0.49 meV, which is four spacings of the lower half of the modes. The modes have Bose–Einstein statistics, and the structure is frozen at every temperature. Anharmonicity, the long free paths of sound waves, any electrons' heat and a film's interfaces are left out.", "known_error": "It usually reads low, and it failed its check on changes. For about 35 chalcogenide glasses and films at room temperature, it gave a median of about 0.75 of the measured value, and 0.6 to 1.15 for eight in ten. Most bulk selenides read about 0.7, as did Ge₂Sb₂Te₅, the best-measured film, while one laboratory's films and two Te-rich glasses mostly read high. It followed the changes among bulk Ge–Ga–Se glasses, but among like tellurides it did worse than assuming none. Other temperatures are unchecked, and many such glasses soften or crystallise below 600 K.", "at_300_k_w_per_m_k": 0.158, "along_x_y_and_z_at_300_k_w_per_m_k": [0.148, 0.191, 0.135], "by_temperature_w_per_m_k": {"100 K": 0.132, "150 K": 0.145, "200 K": 0.152, "250 K": 0.155, "300 K": 0.158, "400 K": 0.16, "500 K": 0.161, "600 K": 0.162}}, "dielectric_response": {"method": "Perturbation theory in r²SCAN+rVV10 by our DFT code, on one shifted k-point, with the ions' part from the harmonic modes at Γ. One soft mode can dominate that part in a cell.", "known_error": "These weren't checked against measurements, and defect levels in a quenched cell's gap can inflate them. In 99 chalcogenide cells the electronic constant was a median 6% above that of a method in VASP, and the static one 9%.", "electronic_dielectric_constant": 6.52, "static_dielectric_constant": 10.5, "mean_born_charges_e": {"Ge": 2.56, "S": -1.61, "Se": -1.3, "Te": -0.29}}, "run_times": ["r²SCAN+rVV10 relaxation, perturbation theory with a field and Allen–Feldman sums in our DFT code (100 atoms): 840 s on 16 vCPUs (AMD EPYC)."]}